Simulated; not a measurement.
{"formula": "LiY6In5", "space_group": "Cmmm", "property": "relaxed structure and formation energy", "method": {"name": "r²SCAN", "program": "dft", "known_error": "On alloys and other crystals with few anions or none in our tests, it missed measured formation enthalpies by 0.05 eV per atom and volumes by 1.5% on average. Its competing phases and elements may have used any of our builds. Put on one zero, their energies agreed within 0.13 meV per atom in nine of ten, but about one magnetic run in fifty ended in another state."}, "notes": ["A learned potential took the relaxation's first steps, and DFT finished it. No distortion of lower symmetry was looked for, except any that an order of spins or orbitals brings, so the crystal may be unstable against one.", "The hull is built from a list of measured and predicted phases of these elements, in the same method. Most of those were relaxed by a learned potential and then loosely by DFT, which in a few left the potential's cell as it was.", "In our tests the cohesive energies of 22 transition metals missed by 0.4 eV per atom on average, and a compound carries its elements' errors in proportion.", "The states at the Fermi level are averaged over about 0.1 eV.", "A label such as Y1 counts that element's sites, in the structure's order.", "Our list of phases has no other structure of this formula, so none was compared."], "structure": {"cell": {"a": 5.305, "b": 15.983, "c": 7.445}, "sites": [["Li", "2a", 0, 0, 0], ["Y", "4l", 0, 0.5, 0.2533], ["Y", "8n", 0, 0.1682, 0.2467], ["In", "2d", 0, 0, 0.5], ["In", "4i", 0, 0.3428, 0], ["In", "4j", 0, 0.3337, 0.5]], "relaxed_in": "r²SCAN", "before_relaxation": {"source": "a calculated one from the Alexandria database", "space_group": "Cmmm", "cell": {"a": 5.326, "b": 16.039, "c": 7.432}, "sites": [["Li", "2a", 0, 0, 0], ["Y", "4l", 0, 0.5, 0.252], ["Y", "8n", 0, 0.1675, 0.2468], ["In", "2d", 0, 0, 0.5], ["In", "4i", 0, 0.3418, 0], ["In", "4j", 0, 0.3335, 0.5]]}}, "values": {"formation_energy_eV_per_atom": -0.555, "energy_above_hull_meV_per_atom": 15, "cohesive_energy_eV_per_atom": 3.75, "band_gap_eV": 0.0, "states_at_fermi_level_per_eV_per_atom": 0.5, "unenhanced_sommerfeld_coefficient_mJ_per_K2_per_mol_of_atoms": 1.18, "density_g_per_cm3": 5.86, "volume_Å3_per_atom": 26.3, "magnetic_order": "none", "dimensions_of_bonding": 3, "is_polar": false, "nearest_neighbours_Å": {"Y–In": 3.14, "Li–Y": 3.25}, "neighbours": {"Li": "8 Y (4 at 3.25 and 4 at 3.26 Å)", "Y1": "6 In (2 at 3.14 and 4 at 3.23 Å), 2 Li at 3.25 Å and 6 Y (1 at 3.67, 1 at 3.77 and 4 at 3.78 Å)", "Y2": "7 In at 3.23 to 3.34 Å, 1 Li at 3.26 Å and 6 Y at 3.67 to 3.78 Å", "In1": "8 Y (4 at 3.23 and 4 at 3.28 Å)", "In2": "8 Y (2 at 3.14, 4 at 3.23 and 2 at 3.34 Å), 2 Li at 3.65 Å and 2 In at 3.73 Å", "In3": "8 Y (2 at 3.23 and 6 at 3.25 Å) and 6 In (2 at 3.73, 2 at 3.75 and 2 at 3.77 Å)"}, "lowest_mixture_of_other_formulas": [{"formula": "Y3In2", "space_group": "I4/mcm", "share_of_atoms": 0.625, "formation_energy_eV_per_atom": -0.592, "structure_is_by_analogy": true}, {"formula": "Li2Y3In4", "space_group": "C2/m", "share_of_atoms": 0.375, "formation_energy_eV_per_atom": -0.534, "structure_is_from": "Alexandria"}], "energy_above_that_mixture_meV_per_atom": 15}, "notes_on_the_results": {"notes": ["The formation energy is relative to bcc Li, hcp Y (ferromagnetic in r²SCAN, unlike the real metal; the moments lower that metal by about 40 meV per Y atom) and tetragonal In.", "The relaxed crystal is itself among the listed phases, one from Alexandria.", "No lower state came from starting with parallel or opposed spins."]}, "run_times": {"relaxation_and_ground_state": ["The learned potential PET-MAD, first guess at the structure, which DFT may not use (12 atoms): 16 s on 4 vCPUs (AMD EPYC).", "r²SCAN single point, 10 runs (12 atoms): from 15 s (160 k-points, light settings) to 83 s (120 k-points, spin-polarised, light settings) on 4 vCPUs (Intel Xeon), summing to 7.3 min.", "r²SCAN single point, 3 runs: from 10 s (12 atoms, 320 k-points) to 32 s (12 atoms, 120 k-points, spin-polarised, light settings) on 16 vCPUs (Intel Xeon), summing to 61 s.", "r²SCAN relaxation (12 atoms, 144 k-points, 4 steps): 34 s on 16 vCPUs (Intel Xeon).", "r²SCAN single point with band energies (12 atoms, 144 k-points, bands at 134 k-points): 19 s on 16 vCPUs (Intel Xeon).", "Together these used 61 vCPU-minutes."]}}